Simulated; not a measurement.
{"formula": "Sr4Nb2O9", "space_group": "C2/c", "property": "Bader charges", "method": {"name": "r²SCAN, with Bader's analysis of the density", "program": "our DFT code", "known_error": "In our tests on over 100 crystals, our DFT code's and VASP's mean charges of an element differed by 0.01 e in the median, and by about 0.3 e at most, in perchlorates, where our DFT code's match a calculation with all the electrons."}, "notes": ["Sites are numbered by element in the order of the structure's list, and are given only where an element's atoms differ by 0.05 e or more.", "A Bader charge is not an oxidation state: in a salt it's usually smaller, and in an alloy it also counts how the atoms share the space.", "Our own script averages the atoms' charges, and gives any maximum of the density on a bond between two like atoms of a non-metal or metalloid to those atoms.", "The remaining notes are on the crystal's structure and ground state.", "In a wide-gap oxide of Ti, V, Nb, Ta, Mo or W, the gap in r²SCAN is typically 0 to 15% below the measured edge of absorption, by our tests."], "caution": "The crystal's structure or ground state is in some doubt; see the notes after the results.", "values": {"mean_charges_e": {"Sr": 1.62, "Nb": 2.81, "O": -1.34}, "charges_of_unlike_sites_e": {"O1": -1.37, "O2": -1.32, "O3": -1.36, "O4": -1.37, "O5": -1.33, "O6": -1.36, "O7": -1.35, "O8": -1.28, "O9": -1.37}, "mean_basin_volumes_Å3": {"Sr": 16.6, "Nb": 9.1, "O": 14.5}}, "structure": {"cell": {"a": 10.107, "b": 17.752, "c": 10.189, "beta": 109.99}, "sites": [["Sr", "4e", 0, 0.2432, 0.25], ["Sr", "4e", 0, 0.6121, 0.25], ["Sr", "8f", 0.1204, 0.2252, 0.6251], ["Sr", "8f", 0.1161, 0.4268, 0.1298], ["Sr", "8f", 0.1297, 0.0769, 0.1234], ["Nb", "4c", 0.25, 0.25, 0], ["Nb", "4e", 0, 0.9227, 0.25], ["Nb", "8f", 0.2476, 0.4216, 0.4981], ["O", "8f", 0.0821, 0.3128, 0.9738], ["O", "8f", 0.0972, 0.0048, 0.8924], ["O", "8f", 0.0979, 0.1476, 0.4162], ["O", "8f", 0.1133, 0.1655, 0.8788], ["O", "8f", 0.1357, 0.3482, 0.3751], ["O", "8f", 0.1417, 0.4913, 0.8977], ["O", "8f", 0.149, 0.075, 0.6669], ["O", "8f", 0.167, 0.4297, 0.6362], ["O", "8f", 0.2302, 0.2074, 0.1717]], "relaxed_in": "r²SCAN", "starting_structure": "a calculated one from the Alexandria database"}, "ground_state": {"method": "r²SCAN", "program": "our DFT code", "energy_above_hull_meV_per_atom": 8, "magnetic_order": "none"}, "notes_on_the_results": {"notes": ["The remaining notes are on the crystal's structure and ground state.", "The crystal lies 8 meV per atom above another structure of this formula, one from the Materials Project in space group P6_3/m."]}, "run_times": {"this_property": ["Our DFT code, r²SCAN single point with Bader charges (60 atoms, 60 k-points): 49 s on 16 vCPUs (Intel Xeon)."]}}